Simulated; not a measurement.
{"material": "amorphous Ge₂₈Sb₅Se₄₃Te₂₄", "nominal_atomic_percent": {"Ge": 28.0, "Sb": 5.0, "Se": 43.0, "Te": 24.0}, "how_its_cells_were_made": "A learned potential (a NEP) cooled 6 melts of about 100 atoms (starting temperature 1200 K) at 0.7 K/ps, under 0.3 GPa, and another, PET-MAD, annealed them. VASP, in r²SCAN+rVV10 without spin, then relaxed each glass's atoms and volume at 0 K. The melts were cooled under a load, which was chosen to bring six trial glasses near their measured densities. So fast a quench leaves more disorder than a real glass has, and the composition may really crystallise or unmix.", "cell": "Number 2 of 6. One cell's values scatter about the glass's.", "atoms_in_the_cell": {"Ge": 28, "Sb": 6, "Se": 43, "Te": 24}, "structure": {"method": "A learned potential's quench, last relaxed in r²SCAN+rVV10 by our DFT code.", "cubic_cell_side_angstrom": 14.717, "positions_angstrom": {"Ge": [[5.48, 2.18, 13.16], [3.18, 5.7, 4.5], [3.57, 3.98, 10.53], [11.6, 14.35, 14.6], [0.33, 9.04, 10.31], [1.36, 10.66, 0.92], [4.24, 9.07, 2.65], [3.4, 4.16, 1.59], [2.08, 11.49, 12.52], [12.43, 5.04, 0.23], [14.7, 14.13, 10.46], [13.48, 7.9, 7.23], [6.05, 11.72, 0.87], [14.59, 4.67, 5.92], [13.15, 11.62, 8.36], [8.9, 13.85, 3.2], [9.84, 2.35, 1.19], [11.52, 5.03, 7.79], [14.07, 12.83, 12.62], [5.58, 7.15, 10.08], [7.54, 6.76, 12.44], [6.8, 7.51, 4.69], [5.1, 13.8, 14.23], [2.88, 12.96, 3.19], [11.26, 14.28, 10.15], [6.4, 4.01, 14.57], [9.5, 2.16, 8.34], [7.13, 9.55, 7.78]], "Sb": [[12.32, 7.73, 12.7], [10.15, 10.4, 2.31], [7.75, 13.28, 6.74], [2.93, 1.25, 6.01], [8.87, 6.88, 2.03], [9.16, 2.91, 5.22]], "Se": [[7.56, 3.01, 7.31], [8.37, 4.8, 13.51], [7.85, 6.47, 10.1], [7.16, 8.97, 2.84], [10.83, 4.43, 1.97], [11.19, 12.92, 8.21], [10.73, 1.28, 6.54], [6.36, 11.14, 6.22], [12.69, 7.41, 0.54], [12.99, 10.26, 10.29], [5.45, 2.59, 10.83], [5.1, 9.17, 8.93], [8.02, 7.63, 6.7], [0.84, 7.8, 8.34], [2.12, 5.07, 6.55], [2.15, 0.45, 10.66], [13.67, 4.07, 8.0], [10.49, 5.12, 5.69], [4.41, 7.86, 5.07], [2.93, 9.76, 14.18], [5.14, 5.77, 0.75], [4.49, 3.88, 3.93], [10.65, 0.77, 2.82], [8.94, 10.11, 9.19], [11.61, 7.28, 8.57], [2.31, 10.27, 10.45], [14.05, 0.0, 14.03], [9.1, 0.6, 10.09], [3.72, 1.1, 14.34], [4.07, 5.72, 8.98], [4.86, 11.55, 3.21], [7.12, 14.62, 4.58], [10.71, 1.86, 13.79], [7.46, 5.44, 3.73], [8.28, 12.92, 1.12], [10.49, 3.9, 9.58], [13.75, 6.76, 5.15], [1.73, 12.99, 1.11], [0.17, 7.74, 12.26], [14.35, 2.87, 4.37], [13.03, 1.13, 10.14], [5.16, 7.05, 12.42], [0.39, 12.93, 8.4]], "Te": [[10.79, 8.07, 3.73], [1.82, 2.55, 9.19], [7.23, 0.27, 13.2], [12.97, 10.23, 6.18], [2.6, 4.72, 12.82], [13.66, 10.58, 14.51], [3.38, 0.74, 3.27], [6.63, 10.62, 12.6], [7.88, 11.98, 10.53], [1.35, 9.51, 3.32], [12.64, 11.74, 2.1], [0.43, 2.92, 12.82], [0.07, 0.96, 6.01], [10.22, 12.08, 4.59], [3.57, 13.42, 7.01], [11.77, 4.97, 12.47], [5.71, 14.62, 8.2], [11.26, 12.72, 12.24], [1.66, 6.14, 2.5], [14.52, 3.48, 0.67], [4.31, 12.8, 11.9], [7.32, 2.48, 1.8], [8.69, 8.85, 13.5], [1.17, 11.86, 4.81]]}}, "density": {"method": "The volume that VASP's r²SCAN+rVV10 gave after the learned potential's quench.", "known_error": "It was about 4% under the measured density in 32 chalcogenide glasses and films.", "g_per_cm3": 4.8}, "thermal_conductivity": {"method": "Calculated by the harmonic theory of Allen and Feldman, in r²SCAN+rVV10 without spin, by our plane-wave PAW DFT code. That relaxed the cell's atoms again at its volume, to 0.003 eV/Å, and found its force constants by perturbation theory, at 300 eV and Γ. They were interpolated to 4×4×4 wavevectors. The long-ranged forces of the Born charges are left out in this cell, where the filled and empty levels at that k-point, which may be a defect's, lie within 0.5 eV, and the levels there are smeared by 0.05 eV. A mode's diffusivity sums its couplings to the others by the heat flux, and we gave that sum's delta function a Gaussian's standard deviation of 0.35 meV, which is four spacings of the lower half of the modes. The modes have Bose–Einstein statistics, and the structure is frozen at every temperature. Anharmonicity, the long free paths of sound waves, any electrons' heat and a film's interfaces are left out.", "known_error": "It usually reads low, and it failed its check on changes. For about 35 chalcogenide glasses and films at room temperature, it gave a median of about 0.75 of the measured value, and 0.6 to 1.15 for eight in ten. Most bulk selenides read about 0.7, as did Ge₂Sb₂Te₅, the best-measured film, while one laboratory's films and two Te-rich glasses mostly read high. It followed the changes among bulk Ge–Ga–Se glasses, but among like tellurides it did worse than assuming none. Other temperatures are unchecked, and many such glasses soften or crystallise below 600 K.", "cautions": ["Some of these results are doubtful; see the notes after them."], "at_300_k_w_per_m_k": 0.144, "along_x_y_and_z_at_300_k_w_per_m_k": [0.133, 0.169, 0.13], "by_temperature_w_per_m_k": {"100 K": 0.134, "150 K": 0.14, "200 K": 0.142, "250 K": 0.144, "300 K": 0.144, "400 K": 0.145, "500 K": 0.145, "600 K": 0.146}, "notes_on_the_results": {"cautions": ["In this cell, some interpolated modes away from Γ are imaginary, and are left out."]}}, "run_times": ["r²SCAN+rVV10 relaxation, perturbation theory and Allen–Feldman sums in our DFT code (101 atoms): 1,212 s on 16 vCPUs (AMD EPYC)."]}